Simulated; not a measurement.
{"formula": "SrBi2Ta2O9", "space_group": "Cmc2_1", "property": "Seebeck coefficient against doping and temperature", "of": {"carriers": "holes"}, "method": {"name": "Boltzmann equation at a constant relaxation time, on HSE06's bands with spin–orbit coupling, as our own script fitted them to its levels and r²SCAN's", "program": "The DFT code and BoltzTraP2 26.3.1", "known_error": "In our only tests with gaps over 1 eV in r²SCAN, on three oxides and TiCoSb, whose gaps reach 2.2 eV, it fell short of all 14 measured coefficients, typically by a third."}, "notes": ["BoltzTraP2 interpolated the bands from 214 k-points that symmetry leaves distinct, and misses further points near the edges by about 2 meV.", "Each mass is that of one parabolic band with as many holes and the same conductivity or Seebeck coefficient.", "The values without an axis are for grains of all orientations side by side.", "While one sign of carrier conducts, the coefficient depends on how the relaxation time changes with energy, and not on its length. The second set of values has scattering in proportion to the density of states, which in doped crystals missed measurements by more, nearly always falling short, and sometimes had the wrong sign.", "Doping only moves the Fermi level in the static crystal's bands, which is crude at 10²¹ per cm³. Phonon drag and polarons are left out, and whether the crystal can be so doped or so heated isn't calculated."], "caution": "Some of these results are doubtful; see the notes after them.", "values": {"net_doping_per_cm3": [1e+18, 1e+19, 1e+20, 1e+21], "seebeck_coefficient_microvolt_per_K": {"300 K": [757, 559, 362, 175], "600 K": [814, 616, 418, 218], "900 K": [836, 637, 438, 238]}, "seebeck_coefficient_with_scattering_by_density_of_states_microvolt_per_K": {"300 K": [702, 504, 310, 148], "600 K": [805, 607, 409, 219], "900 K": [836, 638, 440, 242]}, "seebeck_coefficient_by_axis_microvolt_per_K": {"a": {"300 K": [818, 619, 421, 218], "600 K": [828, 630, 431, 224], "900 K": [836, 637, 438, 235]}, "b": {"300 K": [750, 552, 355, 168], "600 K": [813, 615, 417, 219], "900 K": [837, 638, 440, 240]}, "c": {"300 K": [752, 553, 357, 170], "600 K": [811, 613, 414, 216], "900 K": [834, 635, 437, 237]}}, "conductivity_over_relaxation_time_1e18_per_ohm_m_s": {"300 K": [0.0079, 0.079, 0.79, 7.6], "600 K": [0.0069, 0.069, 0.69, 6.7], "900 K": [0.006, 0.06, 0.6, 5.8]}, "conductivity_over_relaxation_time_by_axis_1e18_per_ohm_m_s": {"a": {"300 K": [0.0023, 0.023, 0.23, 2.8], "600 K": [0.0027, 0.027, 0.27, 2.7], "900 K": [0.0024, 0.024, 0.24, 2.4]}, "b": {"300 K": [0.011, 0.11, 1.1, 11], "600 K": [0.0096, 0.096, 0.95, 9.2], "900 K": [0.0084, 0.084, 0.84, 8.1]}, "c": {"300 K": [0.01, 0.1, 1.0, 9.4], "600 K": [0.0085, 0.085, 0.84, 8.1], "900 K": [0.0073, 0.073, 0.73, 7.0]}}, "fermi_level_below_the_valence_band_top_eV": {"300 K": [-0.16, -0.1, -0.04, 0.03], "600 K": [-0.38, -0.26, -0.14, -0.01], "900 K": [-0.61, -0.43, -0.25, -0.06]}, "conductivity_mass_in_electron_masses": {"300 K": [3.6, 3.6, 3.6, 3.7], "600 K": [4.1, 4.1, 4.1, 4.2], "900 K": [4.7, 4.7, 4.7, 4.8]}, "seebeck_mass_in_electron_masses": {"300 K": [7.7, 7.7, 7.8, 7.7], "600 K": [6.0, 6.0, 6.0, 5.6], "900 K": [4.7, 4.7, 4.7, 4.4]}, "highest_power_factor_over_relaxation_time_1e10_W_per_m_K2_s": {"300 K": 23, "600 K": 32, "900 K": 33}, "doping_at_that_power_factor_per_cm3": {"300 K": 1e+21, "600 K": 1e+21, "900 K": 1e+21}, "seebeck_coefficient_at_that_power_factor_microvolt_per_K": {"300 K": 175, "600 K": 218, "900 K": 238}, "gap_of_these_bands_eV": 3.75}, "structure": {"cell": {"a": 25.135, "b": 5.552, "c": 5.558}, "sites": [["Sr", "4a", 0, 0.2479, 0], ["Bi", "8b", 0.1999, 0.2819, 0.0868], ["Ta", "8b", 0.0833, 0.2521, 0.497], ["O", "4a", 0, 0.2068, 0.4828], ["O", "8b", 0.0675, 0.491, 0.7453], ["O", "8b", 0.0836, 0.0133, 0.2252], ["O", "8b", 0.1567, 0.3169, 0.4772], ["O", "8b", 0.2502, 0.0203, 0.2955]], "relaxed_in": "r²SCAN", "starting_structure": "a measured one from the Crystallography Open Database"}, "ground_state": {"method": "r²SCAN", "program": "dft", "energy_above_hull_meV_per_atom": 0, "magnetic_order": "none"}, "notes_on_the_results": {"notes": ["The bands are r²SCAN's, corrected by a fit to HSE06's own levels at 60 k-points. Near the edges the fit misses a point that is left out of it by about 18 meV, on average.", "The bands have a gap of 3.75 eV, against a gap of 2.93 eV in r²SCAN with spin–orbit coupling.", "Within 0.3 eV of their top, the valence bands have maxima at the zone-boundary point k = (0.5, 0.5, 0.5) (one valley, shared by 4 bands), at the zone-boundary point k = (1, 0, 0) (one valley, 0.04 eV lower), at a point near k = (0.99, 0.43, 0) (2 valleys, with one spin, 0.09 eV lower) and at the zone-boundary point k = (0.5, 0.5, 0) (one valley, with one spin, 0.10 eV lower). Here k is in the reciprocal axes of the conventional cell. Near the valence band's top the fit misses one of HSE06's own levels by 76 meV, so a valley there may be only the fit's, and the holes' masses and coefficients may be well off. Valleys with a barrier of under 15 meV between them count as one. Where the coupling parts the spins, a valley that is named for a point may lie beside it.", "The highest power factor is sought among the dopings of 10¹⁷ to 10²¹ per cm³ that give the coefficient the carriers' own sign, and leave the Fermi level within 0.5 eV of the gap. At 300, 600 and 900 K it is still rising at one of those limits.", "The remaining notes are on the crystal's structure and ground state.", "Without spin–orbit coupling, a wide gap in r²SCAN of an oxide of Bi is typically within about 10% of the measured edge of absorption."]}, "run_times": {"this_property": ["r²SCAN+SOC single point with band energies, 7 runs (28 atoms, 36 k-points): from 84 s (bands at 6 k-points) to 7.8 min (bands at 57 k-points) on 16 vCPUs, summing to 27 min.", "Gaussian-process model of a hybrid's correction to the bands, 5 runs: 1 to 5 s each on 4 vCPUs (Intel Xeon), summing to 14 s.", "HSE06+SOC single point with band energies, 9 runs (28 atoms, 15 k-points, bands at 6 k-points, light settings): 3.9 to 16 min each on 32 vCPUs, summing to 60 min.", "BoltzTraP2, band interpolation and Boltzmann transport (28 atoms, 40 bands, 214 irreducible k-points): 9 s on 4 vCPUs (Intel Xeon).", "BoltzTraP2, band interpolation and search for valleys (28 atoms, 40 bands, 214 irreducible k-points): 4 s on 4 vCPUs (Intel Xeon).", "Together these used 39 vCPU-hours."]}}